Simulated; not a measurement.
{"fragment": "Al(iPr-amd)Cl2", "formula": "AlC8H17N2Cl2", "abbreviations": {"iPr-amd": "N,N'-diisopropylacetamidinate, C8H17N2"}, "face": "Ni₂Al₃(10-11)", "about": "Part of a network of reactions for the thermal atomic layer deposition of Ni2Al3 on itself. The slab was cut from the crystal at rev-vdW-DF2's lattice (a = 4.023, c = 4.895 Å), and is 8.5 Å thick, with its lowest 56% of atoms held and Al outermost. In rev-vdW-DF2 it had the lowest surface energy of 27 endings of 9 low-index faces that aren't polar, each in its smallest cell, at chemical potentials midway between those of the film's equilibria with its two neighbouring solids. In rev-vdW-DF2's tests of this slab with Cl, CO and an adatom, a finer k-mesh than the energies' moved an energy of adsorption by up to 0.01 eV (0.9%), a wider cell (where the site was the same) by 0.01 eV (0.9%), and more held layers by 0.04 eV (2.9%), where the percentages are of those energies' mean size.", "method": "Plane-wave PAW DFT. rev-vdW-DF2 made the structures and vibrations, from starts that learned potentials proposed, and r²SCAN+rVV10, optB88-vdW and RPBE are single points on those structures. optB88-vdW is close kin to rev-vdW-DF2, so their agreement shows little, and RPBE has no dispersion, so it binds large fragments too weakly. A star marks what is adsorbed. Each fragment is alone in its cell on a clean face, where a film that grows is crowded and rough. Energies are electronic, with no zero-point energy unless they say so. The slab is Al96Ni48, with its lowest 80 atoms held, in a cell of 1.93 nm² by 27.5 Å, with a dipole correction. Its k-mesh is 2×2 shifted for structures and 3×3 for energies, which are extrapolated from a Gaussian smearing of 0.2 eV. Each energy had a search for lower electronic states. rev-vdW-DF2's also tested for a magnet, and the other methods have spin only where it found one. Free molecules and solids were relaxed in rev-vdW-DF2 too, in cells and meshes of their own, and each method has one cutoff for them and the slab. Atoms count as bonded within 1.22 times the sum of their covalent radii plus 0.1 Å, and hollows of different stacking aren't told apart. Wavenumbers are with the slab held still, so by the reduced mass the stretch of a bond to one of its atoms is too low, by up to about half where that atom is much the lighter.", "search": "The learned potential PET-MAD relaxed 112 starts, which were made by docking it at random sites. It then tried 96 changes to the lowest. Another learned potential relaxed 144 more starts. DFT relaxed 4 of the proposed structures.", "known_errors": ["Against 9 binding energies of H, O and small molecules on Ru, Rh and Ir, derived from measurements, the mean absolute error was 0.33 eV (29% of the mean size) in rev-vdW-DF2, 0.49 (43%) in r²SCAN+rVV10, 0.33 (29%) in optB88-vdW and 0.29 (25%) in RPBE. In rev-vdW-DF2, all of them were too strong. RPBE's error is mostly that of NH₃ and two alkanes, which it binds too weakly or not at all. In rev-vdW-DF2, 7 differences between them of over 0.2 eV (0.61 on average) were 25% off, and 100% had the right sign. So rev-vdW-DF2 missed our pass mark (0.2 eV and 25%, with differences under 50% off and 85% right in sign). Trends between faces are barely tested. No measured case had a halogen, a precursor or a large ligand, or was on Mo or a compound.", "In all 26 whole reactions that were checked against tabulated enthalpies (of metal halides, carbonyls and RuO₄), all four methods put the way from the gaseous precursor to the film too far uphill, by a mean 1.6 to 1.9 eV a molecule (47% to 57% of the mean size). Their spread doesn't show this error, and how it's shared among the steps is unknown.", "A random 75 early fragments were searched again, about three times as hard and from another seed. In rev-vdW-DF2 that found a state over 0.1 eV lower (3% of a mean formation energy) in 6 of them, by at most 0.8 eV. The larger ones among them had had about 50 to 65 starts on PET-MAD, where later ones have 112."], "first_starts_that_became_something_else_on_PET-MAD": {"Al(iPr-amd)Cl* + Cl*": 40}, "adsorption_energy_eV": {"reaction": "Al(iPr-amd)Cl2(g) → Al(iPr-amd)Cl2*", "rev-vdW-DF2": -1.73, "r²SCAN+rVV10": -1.82, "optB88-vdW": -1.9, "RPBE": 0.53, "range": "2.43 eV, 163% of their mean size (0.17 eV without RPBE)", "signs": "differ, but only by RPBE's"}, "formation_energy_eV": {"reaction": "Al(solid) + 8 CH4(g) + 2 NH3(g) + 2 HCl(g) → Al(iPr-amd)Cl2* + 11.5 H2(g)", "rev-vdW-DF2": 1.29, "r²SCAN+rVV10": 1.95, "optB88-vdW": 0.74, "RPBE": 5.49, "range": "4.75 eV, 201% of their mean size (1.21 eV without RPBE)", "signs": "agree"}, "desorption": {"about": "Whole, by detailed balance with an ideal gas, assuming that every collision sticks with no barrier, on 15 sites a nm². It may react sooner. The adsorbate's atoms vibrate harmonically on a rigid slab, with imaginary modes and those under 50 cm⁻¹ raised to that, which understates the entropy of what is loosely bound.", "°C": [200, 300, 400], "rev-vdW-DF2_zero_point_change_on_adsorbing_eV": -0.03, "free_energy_of_adsorption_at_10_Pa_eV": {"rev-vdW-DF2": [-0.08, 0.27, 0.61], "r²SCAN+rVV10": [-0.17, 0.17, 0.52], "optB88-vdW": [-0.25, 0.1, 0.44]}, "log10_rate_constant_per_s": {"rev-vdW-DF2": [2.9, 6.0, 8.2], "r²SCAN+rVV10": [1.9, 5.2, 7.5], "optB88-vdW": [1.0, 4.5, 6.9], "range": [1.9, 1.5, 1.3]}, "unbound_at_this_structure_or_too_weakly_bound_for_a_rate_in": ["RPBE"]}, "in_rev-vdW-DF2": {"bonded": "C to 1 Al; N to 1 Al (×2)", "bonds_to_the_slab_Å": {"C6–Al(s)": [2.06], "N7–Al(s)": [2.09], "N18–Al(s)": [2.08]}, "own_bonds_Å": {"Al1–C6": 2.42, "C2–C6": 1.52, "Al1–N7": 1.9, "C6–N7": 1.6, "N7–C8": 1.52, "C8–C10": 1.53, "C8–C14": 1.53, "Al1–N18": 1.93, "C6–N18": 1.59, "N18–C19": 1.52, "C19–C21": 1.53, "C19–C25": 1.53, "Al1–Cl29": 2.16, "Al1–Cl30": 2.15}, "bader_charge_e": -1.77, "bader_charges_e": {"Al1": 2.39, "C2": 0.02, "C6": -0.15, "N7": -1.44, "C8": 0.28, "C10": -0.01, "C14": 0.02, "N18": -1.44, "C19": 0.29, "C21": -0.01, "C25": 0.01, "Cl29": -0.85, "Cl30": -0.8}, "work_function_eV": {"clean": 3.88, "with_it": 3.81}, "largest_move_of_a_slab_atom_Å": 0.47, "wavenumbers_cm-1": "46 55 64 73 79 104 123 129 138 145 154 158 179 209 214 234 243 251 263 273 287 290 329 344 394 408 429 442 452 478 488 558 587 613 637 672 753 804 835 885 902 909 914 926 942 1019 1031 1071 1082 1095 1114 1131 1140 1153 1263 1295 1329 1334 1336 1347 1356 1368 1369 1413 1417 1422 1423 1430 1436 1444 1447 1456 1471 2720 2873 2909 2920 2937 2956 2963 2977 2980 2994 3005 3007 3011 3012 3018 3023 3063", "poses_and_their_eV_above_it_on_the_structures_mesh": [["C to 1 Al; N to 1 Al (×2)", 0.0], ["Al to 4 Al; N to 1 Al; Cl to 1 Al (×2)", 0.45]], "structure_Å": "Al1 0.00 0.00 3.08; C2 -2.64 1.99 3.06; H3 -3.69 1.74 2.85; H4 -2.57 3.08 2.93; H5 -2.43 1.76 4.12; C6 -1.74 1.31 2.05; N7 -1.66 -0.27 2.20; C8 -2.70 -1.16 2.87; H9 -3.44 -1.43 2.07; C10 -1.99 -2.45 3.29; H11 -1.42 -2.30 4.22; H12 -1.29 -2.81 2.51; H13 -2.73 -3.25 3.46; C14 -3.54 -0.66 4.05; H15 -2.92 -0.27 4.86; H16 -4.09 -1.53 4.43; H17 -4.29 0.09 3.76; N18 -0.22 1.72 2.24; C19 0.13 2.77 3.28; H20 -0.45 2.56 4.19; C21 -0.14 4.22 2.89; H22 -1.15 4.40 2.50; H23 0.00 4.87 3.76; H24 0.59 4.56 2.13; C25 1.62 2.63 3.63; H26 1.87 1.64 4.01; H27 2.25 2.83 2.74; H28 1.88 3.36 4.41; Cl29 1.76 -1.20 2.72; Cl30 -0.21 0.08 5.22; Al(s) -2.33 1.72 0.12; Al(s) -1.54 -1.03 0.25; Al(s) 0.51 2.07 0.32"}, "doubts": ["Some of these results are doubtful; see the notes after them."], "notes_on_the_results": {"doubts": ["In DFT 2 of its 4 starts didn't stay whole, and the lowest of those became Al(iPr-amd)Cl* + Cl*, so this minimum may be a high and short-lived one, whose energy is no guide to how strongly the face binds it."]}, "run_times": ["a search for a fragment's poses with the learned potential PET-MAD (174 atoms): 1,417 s on 16 vCPUs (Intel Xeon).", "relaxations with a learned potential, and not DFT (174 atoms): 35 s on one shared H100.", "rev-vdW-DF2 relaxation of a slab, 5 runs (144 to 174 atoms): 128 to 650 s each on 16 vCPUs (AMD EPYC, Intel Xeon).", "rev-vdW-DF2 single point on a slab, with a search for lower electronic states, 2 runs (144 atoms): 99 to 707 s each on 16 vCPUs (AMD EPYC, Intel Xeon).", "r²SCAN+rVV10 single point on a slab, with a search for lower electronic states, 2 runs (144 to 174 atoms): 380 to 413 s each on 16 vCPUs (Intel Xeon).", "optB88-vdW single point on a slab, with a search for lower electronic states, 2 runs (144 to 174 atoms): 102 to 178 s each on 16 vCPUs (AMD EPYC).", "RPBE single point on a slab, with a search for lower electronic states, 2 runs (144 to 174 atoms): 76 to 101 s each on 16 vCPUs (AMD EPYC).", "a run of the DFT code that needed more memory (174 atoms): 356 s on 16 vCPUs (Intel Xeon).", "rev-vdW-DF2 single point on a slab, with a search for lower electronic states (174 atoms): 338 s on 32 vCPUs (AMD EPYC).", "rev-vdW-DF2 force constants of an adsorbate by finite differences in the DFT code, 5 runs (174 atoms): 1,504 to 4,351 s each on 16 vCPUs (AMD EPYC, Intel Xeon)."]}